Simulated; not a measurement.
{"material": "amorphous Al₅₀Si₅₀ oxide", "family": "silicate glasses and oxynitrides", "design": {"base": "Al", "second": "Si", "second_percent": 50, "third": null, "third_percent": 0, "fourth": null, "fourth_percent": 0, "nitrogen": 0}, "nominal_atomic_percent": {"Al": 18.18, "O": 63.64, "Si": 18.18}, "method": "One cell of this glass, which learned potentials quenched from the melt and DFT then relaxed. One cell's values scatter about the glass's. Springs kept the hot anions from pairing. So fast a quench leaves more disorder than a real glass has, and the composition may really crystallise or unmix. VASP then calculated the cells in r²SCAN+rVV10 at one k-point, without spin. A cell counts as relaxed if no force is over 0.15 eV/Å. A learned potential proposes how the ions follow a strain or a field, and directions in which it slides are pinned. That can leave one cell's modulus a fifth too high. The moduli are Voigt's averages, an upper bound. Neighbours are counted within 1.32 times the cation's usual distance to its three nearest anions, and their means are over the cations. The mean bond length averages each kind of bond's median. The formation energy is from the elements' crystals and molecules, whose runs had their own cutoff and k-meshes, with no correction. The electrons' responses are plain r²SCAN's. The spectrum is of independent electrons on a finer mesh, with the empty bands raised by HSE06's shift. Tauc's line is fitted where α is 30,000 to 200,000 per cm, and no gap is given where it ends well below the cells' lowest transitions. The index is at 633 nm, from ε∞ in a finite field, with that spectrum's dispersion.", "check_against_measurements": {"summary": "Against measurements on dense films and bulk glasses of oxides and oxynitrides, this method's mean error, and its root-mean-square error in a change, were: density 1% low and 5% (45 cases); Young's modulus 18% low and 21% (29 cases); index 1% high and 3% (34 cases); dielectric constant κ 3% low and 37% (76 cases); Tauc gap 13% low and 23% (31 cases, and 1 with no value). Over amorphous materials of all sorts, they were 1% high and 2% for 50 bond lengths, and 1% high and 13% for 53 coordination numbers. No formation energy or thermal conductivity was compared.", "properties": {"density": {"bar": "met", "least_change_taken_as_resolved": "12%"}, "Young's modulus": {"bar": "missed, with an error in a change of 21% (23% among films), against a bar of 11% and 64% for predicting no change", "least_change_taken_as_resolved": "26%"}, "refractive index": {"bar": "missed, with an error in a change of 4.1% among films, against a bar of 3.5% and 19% for predicting no change", "least_change_taken_as_resolved": "7%"}, "dielectric constant κ": {"bar": "missed, with an error in a change of 37% (45% among films), against a bar of 15% and 90% for predicting no change", "least_change_taken_as_resolved": "57%"}, "Tauc gap": {"bar": "missed, with an error in a change of 23%, against a bar of 9% and 39% for predicting no change", "least_change_taken_as_resolved": "26%"}, "mean bond length": {"bar": "missed, with an error in a change of 2.7% among films, against a bar of 2% and 22% for predicting no change", "least_change_taken_as_resolved": "4%"}, "mean coordination number": {"bar": "missed, with an error in a change of 13% (15% among films), against a bar of 10% and 69% for predicting no change", "least_change_taken_as_resolved": "17%"}}}, "atoms_in_the_cell": {"Al": 18, "O": 63, "Si": 18}, "density_g_per_cm3": 2.44, "youngs_modulus_gpa": 82.337, "mean_coordination": 4.167, "mean_bond_length_angstrom": 1.714, "formation_energy_ev_per_atom": -3.035, "bulk_modulus_gpa": 53.456, "shear_modulus_gpa": 33.113, "failures": [], "structure_from_the_learned_potential": {"cubic_cell_side_angstrom": 11.095, "positions_angstrom": {"Al": [[9.002, 9.537, 6.631], [4.79, 3.702, 10.746], [10.493, 8.36, 3.959], [9.651, 5.605, 4.586], [0.638, 0.157, 6.982], [7.434, 7.64, 5.253], [5.587, 9.699, 5.742], [4.151, 7.914, 4.193], [0.142, 6.466, 1.828], [10.466, 2.386, 1.207], [9.505, 6.625, 7.522], [7.452, 8.086, 8.715], [1.904, 2.227, 11.059], [7.549, 4.13, 0.972], [0.941, 8.348, 6.86], [7.794, 1.981, 10.594], [9.992, 9.068, 9.323], [7.898, 10.154, 3.843]], "O": [[3.252, 6.464, 4.232], [2.692, 2.916, 7.289], [3.436, 0.71, 8.157], [9.685, 9.957, 3.418], [0.577, 4.317, 7.626], [4.2, 4.302, 5.398], [10.479, 8.163, 7.749], [5.099, 5.405, 11.008], [9.195, 4.031, 4.024], [1.788, 9.786, 7.506], [8.369, 9.532, 8.323], [7.87, 5.976, 4.656], [10.074, 5.994, 0.618], [5.187, 2.278, 6.794], [8.873, 2.976, 0.7], [10.652, 10.702, 9.152], [0.027, 1.682, 10.771], [7.068, 0.466, 10.912], [4.867, 8.19, 2.654], [6.766, 3.711, 5.213], [5.078, 2.125, 4.163], [4.613, 9.747, 7.159], [1.602, 6.761, 6.961], [6.672, 7.323, 1.072], [10.218, 10.71, 6.439], [2.709, 0.721, 10.988], [9.282, 8.156, 5.321], [8.958, 1.761, 9.311], [9.614, 5.665, 8.976], [7.45, 9.764, 5.685], [2.252, 9.389, 0.751], [1.701, 0.311, 5.602], [6.889, 9.862, 1.761], [5.509, 0.972, 1.967], [0.734, 8.848, 5.106], [1.595, 5.583, 1.57], [1.121, 10.62, 3.238], [7.499, 0.754, 3.673], [0.407, 1.672, 8.084], [7.71, 5.529, 10.857], [0.112, 8.484, 10.487], [0.333, 8.204, 2.055], [10.869, 10.469, 1.069], [2.926, 4.001, 3.176], [6.481, 3.132, 11.064], [4.526, 2.883, 9.258], [8.76, 7.791, 10.0], [3.31, 9.593, 9.502], [1.044, 3.034, 1.426], [7.448, 8.373, 3.498], [10.534, 6.58, 3.493], [10.366, 5.792, 6.186], [3.163, 9.306, 4.62], [7.837, 7.189, 7.192], [5.599, 7.952, 5.325], [1.725, 3.285, 9.71], [6.127, 7.4, 9.555], [1.534, 4.761, 5.202], [5.391, 10.627, 4.3], [7.008, 4.436, 2.568], [4.787, 10.197, 0.323], [10.266, 1.368, 2.574], [3.303, 3.444, 0.655]], "Si": [[10.757, 10.967, 2.611], [5.881, 0.873, 3.553], [7.616, 4.414, 4.05], [5.279, 3.108, 5.407], [9.198, 6.245, 10.411], [4.022, 2.202, 7.919], [3.244, 10.306, 10.96], [6.241, 6.489, 10.859], [6.056, 10.984, 0.896], [10.431, 1.16, 9.387], [0.658, 9.14, 0.736], [0.887, 5.413, 6.508], [3.012, 4.93, 4.496], [2.252, 4.144, 1.734], [6.37, 8.374, 2.241], [1.384, 3.079, 8.201], [1.801, 10.127, 4.63], [3.362, 10.2, 8.028]]}}, "structure_relaxed_by_dft": {"cubic_cell_side_angstrom": 11.08, "positions_angstrom": {"Al": [[8.981, 9.549, 6.591], [4.789, 3.688, 10.74], [10.473, 8.349, 3.95], [9.647, 5.586, 4.578], [0.644, 0.169, 6.963], [7.428, 7.626, 5.248], [5.58, 9.692, 5.728], [4.143, 7.896, 4.193], [0.141, 6.458, 1.828], [10.456, 2.397, 1.215], [9.489, 6.616, 7.507], [7.43, 8.088, 8.687], [1.901, 2.22, 11.056], [7.534, 4.129, 0.968], [0.936, 8.333, 6.848], [7.794, 1.976, 10.587], [9.985, 9.053, 9.295], [7.867, 10.142, 3.79]], "O": [[3.24, 6.453, 4.238], [2.688, 2.914, 7.278], [3.422, 0.707, 8.144], [9.66, 9.939, 3.401], [0.565, 4.308, 7.627], [4.201, 4.31, 5.413], [10.472, 8.14, 7.742], [5.096, 5.391, 11.003], [9.189, 4.021, 3.995], [1.789, 9.769, 7.49], [8.361, 9.523, 8.288], [7.869, 5.961, 4.657], [10.041, 5.987, 0.632], [5.181, 2.261, 6.781], [8.863, 2.979, 0.702], [10.642, 10.684, 9.144], [0.033, 1.68, 10.77], [7.089, 0.452, 10.924], [4.865, 8.15, 2.65], [6.771, 3.703, 5.218], [5.064, 2.155, 4.145], [4.62, 9.731, 7.158], [1.6, 6.748, 6.953], [6.681, 7.338, 1.042], [10.213, 10.705, 6.421], [2.724, 0.721, 10.99], [9.272, 8.152, 5.319], [8.952, 1.769, 9.3], [9.604, 5.652, 8.961], [7.431, 9.756, 5.649], [2.247, 9.374, 0.761], [1.715, 0.318, 5.592], [6.881, 9.864, 1.819], [5.483, 0.981, 1.961], [0.732, 8.836, 5.099], [1.599, 5.584, 1.564], [1.113, 10.604, 3.232], [7.477, 0.767, 3.663], [0.416, 1.665, 8.081], [7.691, 5.521, 10.833], [0.109, 8.463, 10.469], [0.319, 8.197, 2.055], [10.84, 10.456, 1.06], [2.932, 3.995, 3.176], [6.475, 3.116, 11.051], [4.52, 2.875, 9.249], [8.742, 7.782, 9.971], [3.303, 9.582, 9.496], [1.044, 3.039, 1.433], [7.453, 8.332, 3.492], [10.525, 6.568, 3.491], [10.35, 5.779, 6.177], [3.162, 9.29, 4.605], [7.821, 7.181, 7.175], [5.593, 7.946, 5.311], [1.726, 3.28, 9.708], [6.108, 7.4, 9.528], [1.527, 4.734, 5.202], [5.365, 10.637, 4.301], [6.985, 4.444, 2.562], [4.797, 10.164, 0.331], [10.258, 1.375, 2.579], [3.302, 3.441, 0.655]], "Si": [[10.734, 10.954, 2.606], [5.86, 0.892, 3.548], [7.607, 4.406, 4.042], [5.277, 3.113, 5.406], [9.182, 6.236, 10.395], [4.018, 2.195, 7.908], [3.247, 10.287, 10.958], [6.227, 6.486, 10.831], [6.052, 10.971, 0.912], [10.424, 1.158, 9.38], [0.651, 9.127, 0.731], [0.881, 5.399, 6.506], [3.006, 4.917, 4.503], [2.258, 4.145, 1.735], [6.369, 8.344, 2.245], [1.384, 3.076, 8.199], [1.8, 10.114, 4.622], [3.357, 10.182, 8.018]]}}, "run_times": ["melt and quench on the learned potential PET-MAD-S 1.6, 6 runs (99 atoms): 3,460 to 7,322 s each on 4 vCPUs (AMD EPYC, Intel Xeon).", "r²SCAN+rVV10 relaxation in VASP, 6 runs (99 atoms): 212 to 810 s each on 16 vCPUs (AMD EPYC, Intel Xeon).", "r²SCAN response to a field in VASP, 4 runs (99 atoms): 563 to 975 s each on 16 vCPUs (AMD EPYC, Intel Xeon).", "r²SCAN+rVV10 force constants in VASP, 4 runs (99 atoms): 363 to 552 s each on 16 vCPUs (AMD EPYC, Intel Xeon).", "r²SCAN+rVV10 elastic constants in VASP, 6 runs (99 atoms): 612 to 950 s each on 16 vCPUs (AMD EPYC, Intel Xeon).", "HSE06 levels in VASP, 4 runs (99 atoms): 80 to 132 s each on 16 vCPUs (AMD EPYC, Intel Xeon).", "r²SCAN optical spectrum in VASP, 4 runs (99 atoms): 340 to 632 s each on 16 vCPUs (AMD EPYC, Intel Xeon)."]}